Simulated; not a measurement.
{"material": "amorphous SiO₂/largely crystalline HfO₂ with an oxide layer of 50% Sc and 50% Y", "family": "dipole layers between amorphous silica and largely crystalline hafnia", "design": {"dopant": "Y", "codopant": "Sc", "share": 50}, "added_cations_1e14_per_cm2": {"Sc": 3.63, "Y": 3.63}, "method": "Learned potentials made this structure. NEP89 quenched the two films, and PET-MAD relaxed them, and then, with every mass set to 25 u, melted the middle of the stack at 5000 K, held it at 3200 K for 4.5 ps, cooled it to 1400 K in 9 ps and then to 100 K, and relaxed it. r²SCAN at 500 eV (PAW, Γ point, dipole correction) then relaxed it for up to 12 steps, towards 0.12 eV/Å. Atoms tagged 0 stayed where the potentials put them, and those tagged 2 moved as one body. The undoped stacks' and crystalline oxides' values were calculated beforehand in the DFT code, with the same PAW files. A threshold shift is the vacuum step of a blank, which is the same stack with a layer of HfO₂, less this stack's.", "check_against_measurements": "This method missed its check: for six elements, differences between mean shifts were 0.32 V off, where 0.25 was allowed and predicting no change gives 0.44. That supports a large change's direction, and not its size. The other quantities are unchecked. Measured with Sc alone, in other stacks: −0.05 V for a whole film of its oxide, with fixed charge taken out (Adachi et al., ECS Transactions 11(4), 157, 2007). Measured with Y alone, in other stacks: −0.14 V for 0.1 nm of its oxide, and −0.22 V for 0.7 nm (Zheng et al., IEEE Transactions on Electron Devices, 2022).", "limits": "There is no silicon channel, gate metal or fixed charge, and the layer was put at the interface by hand. The potentials have no explicit long-range electrostatics. PET-MAD's energies favour large dipoles more than r²SCAN's do, so it probably exaggerates differences between layers. The slab's free faces can set its gap. The melt's height is fixed by an assumed volume for each oxide, which the added thickness mostly repeats.", "note": "This is one small glass. Its step scatters from glass to glass by 0.6 to 1.2 V, depending on the layer, so only the mean of many is a prediction. A state's shares are as the DFT code divides it among the atoms, and another division would give other shares.", "zero_of_the_shifts": "The blank only adds HfO₂ to HfO₂, which should shift nothing, yet its vacuum step lies 0.26 ± 0.05 V from that of the stack with no layer, for an unknown cause. So the zero of these shifts is unsure by about that much, and those from the blank were mostly more negative than the measured ones.", "threshold_shift_of_all_cells_V": {"mean": -0.287, "standard_error": 0.081, "cells": 128, "mean_from_the_stack_with_no_layer": -0.023}, "r2SCAN": {"vacuum_step_hafnia_less_silica_eV": -1.172, "slab_gap_eV": 4.076, "highest_filled_state_shares": {"O": 0.96, "Si": 0.02, "Hf": 0.01, "Sc": 0.0, "Y": 0.0}, "lowest_empty_state_shares": {"O": 0.4, "Si": 0.0, "Hf": 0.59, "Sc": 0.01, "Y": 0.0}, "threshold_shift_V": -0.505, "largest_force_left_eV_per_angstrom": 0.059, "dopants": {"Sc": {"effective_coordination_number": 4.79, "oxygen_bond_angstrom": 2.056, "share_of_its_oxygens_on_Si": 0.28, "share_of_its_oxygens_on_Hf": 0.67}, "Y": {"effective_coordination_number": 4.75, "oxygen_bond_angstrom": 2.259, "share_of_its_oxygens_on_Si": 0.33, "share_of_its_oxygens_on_Hf": 0.61}}, "Si_O_Si_bridges": 42, "oxygens_on_one_Si": 12, "O_O_bonds": 0}, "structure_from_the_learned_potentials": {"cell_angstrom": [10.5, 10.5, 29.0], "elements": "O O O O Si O O Si Si Si O O Si O O O O Si Si O O O O O Si Si O Si O O O O O Si Si Si O Si Si Si Si O O O O O O Si O O O O O O O O O O Si Si Si O O Si O O Si O O O Si O O O Hf O O Hf O O O Hf O O Hf O Hf Hf O O O O Hf Hf Hf O O O Hf Hf O O O O O O O Hf Hf Hf Hf O O Hf Hf O O O O Hf O O Hf Hf O Hf O Hf O O O Hf O O O O O O Hf O O O O O O O O Sc O Y O Sc O O Y O O O Y O Sc Sc Y O", "tags": "01001011111001110110111010011010100000000111001001101010000100000110111021211212122221222112111221122222221111111222111112112112121212122222121111111111111111111111", "positions_angstrom": [[6.782, 2.084, 7.504], [9.32, 9.885, 12.688], [2.41, 1.189, 8.302], [6.141, 0.869, 5.265], [9.874, 8.594, 13.571], [6.708, 7.78, 6.533], [3.771, 6.591, 12.481], [1.258, 2.716, 11.579], [10.294, 5.124, 9.808], [7.537, 7.42, 12.396], [2.745, 2.989, 12.158], [4.824, 8.987, 5.386], [7.979, 6.825, 6.951], [3.801, 0.872, 10.51], [4.788, 5.956, 10.048], [8.79, 3.669, 14.582], [10.348, 5.186, 8.186], [2.41, 0.544, 9.758], [8.828, 6.957, 9.795], [9.706, 1.882, 7.907], [1.307, 1.351, 10.639], [6.648, 8.498, 13.227], [8.625, 5.277, 10.085], [5.014, 4.557, 7.701], [5.68, 9.466, 12.262], [10.426, 5.354, 6.571], [1.465, 5.712, 6.119], [8.395, 0.39, 11.75], [2.083, 9.474, 9.404], [2.702, 5.34, 8.397], [0.563, 3.975, 10.655], [10.083, 3.88, 6.014], [0.393, 2.316, 12.854], [9.359, 0.531, 8.741], [7.016, 2.098, 5.891], [4.957, 0.007, 5.993], [5.346, 5.989, 5.443], [6.513, 0.741, 8.361], [1.21, 9.049, 8.025], [5.143, 7.518, 6.053], [9.977, 2.309, 6.36], [7.994, 7.822, 10.863], [8.346, 9.938, 17.612], [8.958, 7.239, 13.176], [9.336, 6.486, 6.076], [7.905, 10.429, 8.38], [4.461, 10.191, 12.992], [2.366, 6.455, 7.27], [0.948, 1.643, 6.025], [6.872, 10.361, 11.577], [6.067, 1.488, 9.717], [7.331, 5.355, 7.14], [10.439, 6.758, 10.172], [8.602, 1.874, 5.551], [4.053, 3.422, 9.707], [1.222, 7.476, 7.815], [6.362, 3.542, 5.491], [3.753, 7.246, 6.916], [2.174, 0.802, 6.705], [4.964, 6.744, 11.467], [5.979, 4.816, 6.421], [10.334, 9.829, 8.3], [5.356, 10.391, 7.59], [4.13, 4.898, 9.018], [1.809, 9.721, 6.677], [6.484, 6.137, 12.157], [4.798, 2.18, 10.461], [3.577, 0.885, 5.885], [9.188, 0.707, 10.356], [5.218, 8.326, 11.149], [7.323, 0.414, 16.758], [8.545, 7.534, 8.271], [7.554, 5.634, 21.909], [3.831, 1.105, 18.005], [2.302, 6.753, 22.206], [2.287, 6.827, 20.116], [9.016, 6.7, 20.068], [9.304, 1.501, 22.207], [7.448, 7.31, 18.061], [7.552, 8.16, 21.717], [2.798, 3.369, 17.399], [4.052, 4.169, 23.306], [4.044, 2.913, 21.723], [5.803, 8.126, 23.669], [2.302, 1.504, 22.207], [5.399, 2.762, 11.861], [5.804, 6.752, 22.201], [4.052, 9.418, 23.304], [2.305, 5.319, 23.735], [8.159, 4.771, 17.149], [1.09, 10.446, 17.732], [0.549, 8.159, 21.72], [7.604, 5.497, 18.966], [10.139, 9.194, 16.985], [4.358, 10.358, 19.498], [5.806, 5.317, 23.729], [0.55, 2.91, 21.724], [6.309, 3.949, 19.272], [3.631, 4.994, 16.338], [5.804, 1.502, 22.206], [9.303, 2.874, 23.677], [2.3, 8.126, 23.675], [5.802, 0.066, 23.732], [2.304, 0.068, 23.733], [4.052, 0.387, 21.913], [7.552, 2.91, 21.721], [5.296, 3.636, 16.726], [4.588, 3.067, 18.448], [7.532, 2.342, 19.627], [0.286, 3.224, 19.44], [4.136, 6.934, 19.43], [4.315, 6.825, 15.877], [9.94, 9.023, 19.282], [0.552, 9.415, 23.304], [7.553, 9.414, 23.302], [9.304, 0.064, 23.734], [0.708, 0.856, 15.277], [0.094, 7.318, 17.384], [6.002, 6.679, 20.104], [7.825, 8.553, 19.463], [0.584, 5.076, 18.796], [7.553, 0.385, 21.915], [1.943, 1.615, 16.756], [4.157, 2.907, 13.645], [9.302, 8.123, 23.672], [0.807, 10.486, 19.758], [4.09, 5.273, 18.427], [7.554, 4.168, 23.302], [5.562, 1.627, 20.031], [9.302, 5.317, 23.731], [2.53, 9.759, 20.131], [0.553, 4.166, 23.308], [1.752, 1.809, 19.873], [5.802, 2.877, 23.674], [8.064, 1.237, 15.569], [0.553, 0.383, 21.914], [0.555, 5.632, 21.915], [2.302, 2.877, 23.679], [9.305, 6.751, 22.202], [4.044, 8.162, 21.719], [0.289, 2.752, 17.456], [4.052, 5.636, 21.914], [9.444, 1.43, 20.03], [1.749, 5.612, 15.752], [8.853, 3.894, 19.599], [6.019, 10.098, 16.371], [6.113, 3.245, 14.279], [7.266, 3.268, 15.979], [6.199, 9.617, 19.666], [10.389, 5.05, 16.711], [3.18, 1.712, 14.977], [4.576, 8.746, 16.325], [9.589, 8.873, 15.135], [7.067, 1.757, 17.738], [2.321, 10.473, 13.82], [2.957, 9.049, 15.234], [4.127, 8.579, 18.303], [3.709, 4.599, 14.384], [7.362, 3.703, 12.697], [8.296, 1.766, 12.592], [0.422, 7.015, 19.384], [9.61, 1.832, 14.279], [2.637, 7.014, 14.232], [0.975, 8.446, 13.371]]}, "structure_after_r2SCAN": {"cell_angstrom": [10.5, 10.5, 29.0], "elements": "O O O O Si O O Si Si Si O O Si O O O O Si Si O O O O O Si Si O Si O O O O O Si Si Si O Si Si Si Si O O O O O O Si O O O O O O O O O O Si Si Si O O Si O O Si O O O Si O O O Hf O O Hf O O O Hf O O Hf O Hf Hf O O O O Hf Hf Hf O O O Hf Hf O O O O O O O Hf Hf Hf Hf O O Hf Hf O O O O Hf O O Hf Hf O Hf O Hf O O O Hf O O O O O O Hf O O O O O O O O Sc O Y O Sc O O Y O O O Y O Sc Sc Y O", "tags": "01001011111001110110111010011010100000000111001001101010000100000110111021211212122221222112111221122222221111111222111112112112121212122222121111111111111111111111", "positions_angstrom": [[6.782, 2.084, 7.504], [9.183, 9.959, 12.566], [2.41, 1.189, 8.302], [6.141, 0.869, 5.265], [9.729, 8.683, 13.44], [6.708, 7.78, 6.533], [3.639, 6.655, 12.349], [1.161, 2.704, 11.515], [10.26, 5.139, 9.795], [7.422, 7.488, 12.337], [2.652, 2.883, 12.104], [4.824, 8.987, 5.386], [7.979, 6.825, 6.951], [3.77, 0.869, 10.489], [4.795, 5.984, 9.998], [8.678, 3.765, 14.557], [10.348, 5.186, 8.186], [2.382, 0.53, 9.75], [8.79, 6.968, 9.798], [9.706, 1.882, 7.907], [1.243, 1.295, 10.624], [6.544, 8.571, 13.167], [8.589, 5.287, 10.073], [5.014, 4.557, 7.701], [5.58, 9.528, 12.19], [10.426, 5.354, 6.571], [1.465, 5.712, 6.119], [8.267, 0.486, 11.676], [2.082, 9.459, 9.4], [2.702, 5.34, 8.397], [0.569, 3.986, 10.576], [10.083, 3.88, 6.014], [0.195, 2.428, 12.735], [9.359, 0.531, 8.741], [7.016, 2.098, 5.891], [4.957, 0.007, 5.993], [5.346, 5.989, 5.443], [6.513, 0.741, 8.361], [1.21, 9.049, 8.025], [5.143, 7.518, 6.053], [9.977, 2.309, 6.36], [7.91, 7.851, 10.805], [7.965, 9.956, 17.418], [8.843, 7.296, 13.104], [9.336, 6.486, 6.076], [7.905, 10.429, 8.38], [4.36, 10.251, 12.906], [2.366, 6.455, 7.27], [0.948, 1.643, 6.025], [6.768, 10.408, 11.486], [6.026, 1.519, 9.684], [7.331, 5.355, 7.14], [10.399, 6.765, 10.185], [8.602, 1.874, 5.551], [4.013, 3.43, 9.698], [1.222, 7.476, 7.815], [6.362, 3.542, 5.491], [3.753, 7.246, 6.916], [2.174, 0.802, 6.705], [4.879, 6.802, 11.403], [5.979, 4.816, 6.421], [10.334, 9.829, 8.3], [5.356, 10.391, 7.59], [4.13, 4.898, 9.018], [1.809, 9.721, 6.677], [6.378, 6.204, 12.119], [4.753, 2.182, 10.439], [3.577, 0.885, 5.885], [9.126, 0.804, 10.326], [5.152, 8.376, 11.075], [7.01, 0.468, 16.538], [8.545, 7.534, 8.271], [7.141, 5.703, 21.676], [3.452, 1.131, 17.812], [1.889, 6.822, 21.973], [1.882, 6.874, 19.882], [8.589, 6.739, 19.832], [8.891, 1.571, 21.974], [6.991, 7.366, 17.826], [7.139, 8.23, 21.484], [2.425, 3.409, 17.202], [3.639, 4.239, 23.073], [3.631, 2.982, 21.49], [5.389, 8.195, 23.436], [1.889, 1.574, 21.974], [5.328, 2.779, 11.833], [5.391, 6.821, 21.968], [3.638, 9.488, 23.071], [1.892, 5.388, 23.503], [7.812, 4.862, 16.956], [0.708, 10.459, 17.53], [0.136, 8.229, 21.487], [7.207, 5.552, 18.747], [9.775, 9.182, 16.864], [3.962, 10.398, 19.31], [5.392, 5.387, 23.496], [0.137, 2.98, 21.492], [5.931, 3.994, 19.045], [3.287, 5.023, 16.148], [5.39, 1.571, 21.973], [8.89, 2.944, 23.444], [1.887, 8.196, 23.442], [5.389, 0.135, 23.499], [1.89, 0.137, 23.5], [3.639, 0.456, 21.68], [7.139, 2.979, 21.488], [4.938, 3.64, 16.534], [4.209, 3.111, 18.264], [7.148, 2.382, 19.415], [-0.115, 3.225, 19.17], [3.73, 6.98, 19.204], [4.007, 6.844, 15.73], [9.558, 9.025, 19.075], [0.139, 9.484, 23.071], [7.14, 9.484, 23.069], [8.89, 0.134, 23.501], [0.555, 0.922, 15.031], [-0.298, 7.291, 17.169], [5.596, 6.746, 19.878], [7.405, 8.591, 19.234], [0.205, 5.064, 18.546], [7.14, 0.454, 21.682], [1.674, 1.614, 16.582], [4.04, 2.928, 13.596], [8.889, 8.192, 23.439], [0.414, 10.493, 19.562], [3.712, 5.297, 18.24], [7.141, 4.237, 23.069], [5.16, 1.686, 19.81], [8.888, 5.386, 23.498], [2.131, 9.784, 19.926], [0.14, 4.236, 23.076], [1.362, 1.835, 19.66], [5.388, 2.947, 23.441], [7.824, 1.286, 15.396], [0.14, 0.453, 21.681], [0.142, 5.701, 21.682], [1.888, 2.946, 23.446], [8.891, 6.82, 21.969], [3.631, 8.231, 21.486], [-0.075, 2.737, 17.207], [3.638, 5.705, 21.681], [9.038, 1.457, 19.8], [1.433, 5.658, 15.523], [8.462, 3.924, 19.358], [5.695, 10.199, 16.105], [5.972, 3.437, 14.171], [6.998, 3.329, 15.876], [5.814, 9.69, 19.463], [10.038, 5.016, 16.393], [3.03, 1.721, 14.874], [4.327, 8.765, 16.146], [9.393, 9.006, 14.972], [6.732, 1.798, 17.522], [2.181, 10.545, 13.636], [2.746, 9.085, 15.038], [3.766, 8.64, 18.102], [3.449, 4.622, 14.202], [7.257, 3.817, 12.612], [8.135, 1.855, 12.518], [0.017, 6.966, 19.148], [9.446, 1.907, 14.203], [2.398, 7.056, 14.046], [0.812, 8.525, 13.203]]}, "run_times": ["melt and quench of 2 cells with the learned potential PET-MAD, 64 runs (164 atoms): 2,066 to 5,312 s each on 4 vCPUs (AMD EPYC, Intel Xeon).", "r²SCAN relaxation, 128 runs (164 atoms): 88 to 698 s each on 16 vCPUs (AMD EPYC, Intel Xeon).", "HSE06 single point, 4 runs (164 atoms): 453 to 908 s each on 16 vCPUs (AMD EPYC, Intel Xeon)."]}